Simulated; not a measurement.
{"compound": "Zr(C8H16NO)4", "formula": "C32H64N4O4Zr", "g_per_mol": 660.1, "ligands_with_charges_guessed_from_their_bond_lengths": {"C8H16NO": "CC(C)N=C([O-])C(C)(C)C, bound by 1 N and 1 O"}, "crystal": "The start is a measured structure (at 150 K, Amanda L. Catherall et al., 2016, doi:10.1039/C6TC03631G; COD 7235121). As it's used here, it's in Cc and is made of molecules, with 2 C32H64N4O4Zr in a primitive cell.", "method": "Plane-wave PAW DFT in VASP 6.6.1, at 520 eV, without spin–orbit coupling. rev-vdW-DF2 relaxed the crystal, with its cell and in its starting symmetry unless a mode at Γ proved clearly unstable, and the free molecule. r²SCAN-D4, r²SCAN+rVV10 and, in all but the dearest crystals, PBE0-D4 are single points on those structures. The compound is taken to stay this crystal and to evaporate whole: melting, other crystal forms, the loss of a ligand and decomposition weren't calculated, so a value doesn't show that it can be sublimed. Each molecule is in a cube that keeps it over 9 Å from its images, with a dipole correction. The crystal's k-mesh is 2×2×2 for its energies, in a primitive cell of 12.1×12.5×12.5 Å, and repeats over at least 10.5 Å for its relaxation. PBE0's exact exchange is cut off at 7 Å in both phases. No larger or smaller molecule was tried in the vapour. Every method shares rev-vdW-DF2's harmonic vibrations. The crystal has no thermal expansion or disorder, which overstates the entropy of sublimation and the pressure. The gas is ideal, with one conformer and any mirror image. Above its melting point the real pressure is the liquid's, which is lower. The vibrations come from finite differences, of 0.015 Å in the gas and 0.015 Å in the crystal, in a cell of 210 atoms at one k-point, with Phonopy and no dipole–dipole correction. Imaginary modes count as real, and none as under 8 cm⁻¹. By our own approximation, each group that can turn has a weak further spring, so that its entropy tends to a free rotor's and doesn't grow without limit.", "known_errors": ["In a check against measurements, rev-vdW-DF2 met our marks for enthalpies and temperatures, but missed our mark for changes between like compounds. They're mostly halides, carbonyls, cyclopentadienyls and β-diketonates, with no amide or alkoxide. Some vibrations, single points and gases' shapes were redone after its first scores.", "On 69 measured crystals the enthalpy's mean error was 13% in rev-vdW-DF2, 13% in r²SCAN-D4, 19% in r²SCAN+rVV10 and 11% in PBE0-D4, with biases of +8%, +3%, +17% and +3%. Part of that is the measurements', as two of one compound differ by 13% on average, in the 39 that have several. In rev-vdW-DF2 the change between 92 like pairs was off by 14 kJ/mol (81% of its mean size), with the right sign in 40 of the 53 changes of 10 kJ/mol or more.", "On 29, the kelvins at which a measured pressure is reached were off by 8%, 12%, 8% and 12%, in that order of methods, and the pressures by a mean 1.0, 1.6, 1.0 and 1.7 powers of ten. For the 16 metal-organics, hypothetical packings included, log10 of the calculated pressure over the measured one averaged +1.2, +1.9, +0.1 and +2.4, and 9 M(acac)3's entropies of sublimation were 12 to 20% too high, which r²SCAN+rVV10's high enthalpies offset.", "Hypothetical packings were off by 24% in 25 enthalpies and 15% in 6 temperatures, in rev-vdW-DF2. The worst temperature, ZrBr4's, was off by -44%.", "A second DFT program, our DFT code, repeated 44 early crystals' static energies on the same structures. It differed by a mean 1.5% in r²SCAN+rVV10, but was always lower in rev-vdW-DF2: by 4 to 7% for compounds with carbon, and by up to 18% for halides.", "In small crystals, 680 eV (six tested) or finer grids (five) moved the static energies by 0.6% at most. Another 3 Å on the least vacuum and the mesh's least repeat (eleven) moved them by up to 0.3%, or 2% in SbI3. A larger cell for the vibrations moved six crystals' entropies by up to 1.6%, and their lowest optical modes by up to 7%, but in 39 whose first cell had forces of over 0.04 eV/Å it moved the entropy by up to 6%, and in 17 of those a low mode by 10 to 58%. ", "For a random 30 early molecules of over 35 atoms, a longer search of the gas's shapes, from another seed, gained at most 0.6 kJ/mol (0.3% of the static energy). "], "spin": {"net_unpaired_electrons": "0", "about": "No other spin of the crystal's own molecule was calculated."}, "sublimation": [{"change": "Zr(C8H16NO)4, crystal → Zr(C8H16NO)4, gas", "static_energy_kJ_per_mol": {"rev-vdW-DF2": 162.5, "r²SCAN-D4": 136.3, "r²SCAN+rVV10": 166.6, "PBE0-D4": 127.7, "range": "38.9 kJ/mol, 26% of their mean size"}, "enthalpy_at_298_K_kJ_per_mol": {"rev-vdW-DF2": 159.1, "r²SCAN-D4": 132.9, "r²SCAN+rVV10": 163.2, "PBE0-D4": 124.3, "range": "38.9 kJ/mol, 27% of their mean size"}, "entropy_at_298_K_and_1_bar_J_per_mol_K": 257, "zero_point_change_kJ_per_mol": -3.1}], "vapour_pressure_over_the_crystal": {"°C": [25, 200, 250, 300], "log10_Pa": {"r²SCAN-D4": [-4.8, 3.7, 5.1, 6.2], "r²SCAN+rVV10": [-10.2, 0.4, 2.1, 3.4], "PBE0-D4": [-3.3, 4.7, 5.9, 7.0]}, "K_at_which_it_is_133_Pa_(1_Torr)": {"rev-vdW-DF2": 512, "r²SCAN-D4": 426, "r²SCAN+rVV10": 526, "PBE0-D4": 399, "range": "127 K, 27% of their mean size"}}, "parts_of_the_first_static_energy_kJ_per_mol": {"parting_the_rigid_molecules_in_rev-vdW-DF2": 168.7, "their_relaxing_in_the_gas_in_rev-vdW-DF2": -6.3, "the_D4_term_of_r²SCAN-D4": 104.4, "the_D4_term_of_PBE0-D4": 157.6}, "in_rev-vdW-DF2": {"mean_bonds_Å": {"measured": {"Zr–O": 2.199, "Zr–N": 2.305}, "relaxed_crystal": {"Zr–O": 2.219, "Zr–N": 2.314}, "gas": {"Zr–O": 2.211, "Zr–N": 2.315}}, "crystal": {"density_g_per_cm3": 1.221, "short_contacts_between_molecules_Å": {"H···H": 2.21, "C···H": 2.84, "C···C": 3.5}, "lowest_optical_modes_at_Γ_cm-1": "20 30 33 33 35 37 37 38 39 45 46 46", "space_group": "Cc", "hall_symbol": "C -2yc", "cell_Å_and_degrees": [20.067, 14.983, 12.102, 90.0, 99.21, 90.0], "fractional_sites": "Zr 0.0164 0.2415 0.5776; O 0.9930 0.2869 0.4018; O 0.0685 0.1167 0.6433; O 0.0566 0.3797 0.5829; O 0.9450 0.1822 0.6794; N 0.9643 0.1489 0.4356; N 0.1207 0.2021 0.5364; N 0.0669 0.3074 0.7431; N 0.9151 0.3094 0.5942; C 0.3878 0.5353 0.4891; C 0.9989 0.9924 0.4283; C 0.1420 0.2358 0.3480; C 0.1979 0.3253 0.5150; C 0.1220 0.2053 0.8881; C 0.0159 0.2876 0.9130; C 0.8663 0.4015 0.4330; C 0.9081 0.4716 0.6189; C 0.9426 0.3039 0.1855; C 0.8595 0.1871 0.2150; C 0.9755 0.1442 0.1743; C 0.6542 0.4791 0.6828; C 0.7418 0.5967 0.6805; C 0.6914 0.5159 0.5022; C 0.1121 0.5378 0.6472; C 0.0691 0.5083 0.8261; C 0.1847 0.4525 0.7966; C 0.8243 0.3108 0.7862; C 0.2722 0.7239 0.6118; C 0.3375 0.6459 0.7762; C 0.4395 0.5578 0.4131; C 0.1720 0.2334 0.4725; C 0.0816 0.2916 0.8639; C 0.8750 0.3890 0.5598; C 0.9354 0.2108 0.2353; C 0.6772 0.5558 0.6135; C 0.1108 0.4689 0.7411; C 0.8331 0.2323 0.7069; C 0.9642 0.2129 0.3609; C 0.1217 0.1277 0.5948; C 0.0778 0.3820 0.6910; C 0.8987 0.2440 0.6576; H 0.4103 0.5441 0.5775; H 0.3699 0.4660 0.4757; H 0.3437 0.5800 0.4710; H 0.9814 0.9244 0.4044; H 0.5357 0.5115 0.3739; H 0.5242 0.4926 0.5158; H 0.1274 0.1682 0.3175; H 0.1788 0.2624 0.2980; H 0.0967 0.2782 0.3351; H 0.1568 0.3744 0.5028; H 0.2388 0.3478 0.4707; H 0.2179 0.3221 0.6052; H 0.0943 0.1487 0.8446; H 0.1314 0.1919 0.9789; H 0.1712 0.2106 0.8588; H 0.9873 0.3504 0.8972; H 0.0271 0.2769 0.0041; H 0.9842 0.2323 0.8746; H 0.9158 0.4103 0.4063; H 0.8346 0.4606 0.4081; H 0.8417 0.3428 0.3891; H 0.9134 0.4650 0.7107; H 0.8773 0.5312 0.5933; H 0.9585 0.4814 0.5961; H 0.9219 0.3026 0.0954; H 0.9957 0.3251 0.1954; H 0.9148 0.3543 0.2261; H 0.8309 0.2311 0.2634; H 0.8397 0.1970 0.1254; H 0.3489 0.6177 0.2356; H 0.9729 0.0750 0.2038; H 0.0290 0.1637 0.1844; H 0.9552 0.1453 0.0842; H 0.6410 0.5033 0.7622; H 0.6954 0.4301 0.7012; H 0.6097 0.4448 0.6370; H 0.7631 0.6506 0.6351; H 0.7807 0.5445 0.6991; H 0.7318 0.6238 0.7608; H 0.6449 0.4894 0.4528; H 0.7270 0.4598 0.5206; H 0.7139 0.5637 0.4497; H 0.1423 0.5142 0.5848; H 0.1346 0.6003 0.6844; H 0.0609 0.5527 0.6032; H 0.0161 0.5182 0.7876; H 0.0892 0.5741 0.8545; H 0.0697 0.4667 0.9009; H 0.1897 0.4029 0.8645; H 0.2063 0.5157 0.8325; H 0.2154 0.4298 0.7343; H 0.7806 0.2977 0.8286; H 0.8158 0.3752 0.7428; H 0.8692 0.3176 0.8512; H 0.7643 0.2831 0.5577; H 0.2786 0.6659 0.5584; H 0.2257 0.7131 0.6478; H 0.3457 0.5872 0.7254; H 0.2898 0.6365 0.8092; H 0.8791 0.1490 0.8472; H 0.4143 0.5518 0.3257; H 0.7156 0.6876 0.4837; H 0.1121 0.3466 0.9057; H 0.8242 0.3822 0.5828"}, "gas": {"Zr(C8H16NO)4": {"search": "The learned potential OrbMol-v2 relaxed 40 shaken starts, with any groups turned, and no other isomer tried. DFT relaxed the shape that it has in the crystal's start, and the potential's lowest. They ended within 0.3 kJ/mol.", "ligand_atoms_at_bonding_distance": "Zr has 4 N and 4 O", "dipole_D": 0.01, "symmetry_within_0.3_Å": {"symmetry_number": 4, "is_chiral": true}, "lowest_modes_cm-1": "18 29 33 37 37 41 51 54 54 69 71 76", "structure_Å": "Zr 0.000 0.000 0.000; O -0.701 -1.838 -1.010; O -1.171 1.599 0.982; O 1.140 -1.597 1.021; O 0.732 1.836 -0.992; N -1.655 0.050 -1.618; N -1.638 -0.471 1.567; N 1.588 0.474 1.616; N 1.705 -0.053 -1.566; C -1.853 2.184 -2.821; C -3.680 1.387 -1.285; C -3.250 -2.273 1.178; C -1.328 -2.591 2.772; C 1.242 2.597 2.806; C 3.212 2.276 1.273; C 1.940 -2.190 -2.758; C 3.718 -1.390 -1.167; C -1.819 -3.590 -2.677; C -1.905 -1.670 -4.268; C -3.809 -2.094 -2.644; C -2.743 3.007 2.607; C -2.391 1.120 4.202; C -4.291 1.058 2.519; C 2.661 -3.001 2.697; C 4.211 -1.052 2.653; C 2.260 -1.111 4.276; C 3.889 2.088 -2.529; C 2.036 1.661 -4.210; C 1.901 3.584 -2.627; C -2.590 0.961 -2.274; C -2.333 -1.591 2.199; C 2.264 1.596 2.267; C 2.660 -0.966 -2.191; C -2.280 -2.132 -2.843; C -2.828 1.479 2.765; C 2.741 -1.473 2.854; C 2.367 2.126 -2.776; C -1.556 -1.251 -1.807; C -1.875 0.813 1.754; C 1.820 -0.809 1.813; C 1.612 1.248 -1.760; H -1.333 2.712 -2.009; H -2.566 2.872 -3.304; H -1.102 1.883 -3.568; H -4.424 2.029 -1.783; H -4.199 0.509 -0.869; H -3.226 1.951 -0.457; H -3.960 -1.553 0.743; H -3.823 -3.084 1.657; H -2.643 -2.702 0.367; H -0.668 -2.968 1.978; H -1.859 -3.438 3.236; H -0.700 -2.114 3.540; H 0.607 2.972 1.992; H 1.758 3.445 3.285; H 0.590 2.121 3.556; H 2.631 2.703 0.443; H 3.935 1.554 0.862; H 3.770 3.087 1.768; H 1.395 -2.716 -1.961; H 2.667 -2.879 -3.217; H 1.212 -1.891 -3.528; H 4.224 -0.511 -0.737; H 4.477 -2.033 -1.641; H 3.238 -1.952 -0.353; H -2.333 -4.216 -3.424; H -2.057 -3.976 -1.676; H -0.734 -3.689 -2.822; H -0.815 -1.716 -4.417; H -2.376 -2.341 -5.003; H -2.232 -0.644 -4.488; H -4.243 -1.099 -2.808; H -4.080 -2.421 -1.629; H -4.280 -2.788 -3.359; H -3.041 3.324 1.597; H -1.724 3.375 2.784; H -3.421 3.480 3.336; H -2.457 0.045 4.416; H -3.039 1.649 4.920; H -1.354 1.439 4.384; H -4.606 1.311 1.496; H -4.943 1.608 3.217; H -4.466 -0.015 2.674; H 2.990 -3.320 1.698; H 1.637 -3.369 2.844; H 3.316 -3.473 3.447; H 4.557 -1.307 1.640; H 4.841 -1.601 3.372; H 4.381 0.021 2.811; H 2.319 -0.035 4.490; H 2.885 -1.638 5.016; H 1.217 -1.429 4.427; H 4.382 2.781 -3.231; H 4.328 1.093 -2.678; H 4.129 2.418 -1.507; H 2.370 0.635 -4.418; H 0.952 1.707 -4.394; H 2.530 2.331 -4.932; H 0.822 3.683 -2.806; H 2.438 4.209 -3.359; H 2.108 3.972 -1.620; H -3.079 0.457 -3.123; H -2.958 -1.229 3.030; H 2.863 1.236 3.118; H 3.175 -0.464 -3.025"}}}, "run_times": ["r²SCAN single point on a molecule, to choose its spin, in VASP (105 atoms): 174 s on 32 vCPUs (AMD EPYC).", "rev-vdW-DF2 relaxation of a crystal and its cell in VASP (210 atoms): 1,360 s on 32 vCPUs (AMD EPYC).", "rev-vdW-DF2 force constants of a crystal by finite differences in VASP, 11 runs (210 atoms): 2,176 to 3,897 s each on 32 vCPUs (AMD EPYC, Intel Xeon).", "phonons and free energies from the force constants, in Phonopy (210 atoms): 9 s on 4 vCPUs (AMD EPYC).", "single points on a crystal, up to r²SCAN+rVV10, in VASP (210 atoms): 1,054 s on 32 vCPUs (AMD EPYC).", "single points on a crystal, up to PBE0, in VASP (210 atoms): 16,649 s on 32 vCPUs (AMD EPYC).", "rev-vdW-DF2 single point on a molecule in its crystal's shape, in VASP (105 atoms): 146 s on 32 vCPUs (Intel Xeon).", "a search of a molecule's shapes, with the learned potential OrbMol-v2 (105 atoms): 647 s on 8 vCPUs (Intel Xeon).", "rev-vdW-DF2 relaxation of a molecule in VASP, 2 runs (105 atoms): 1,663 to 3,050 s each on 32 vCPUs (AMD EPYC).", "rev-vdW-DF2 force constants of a molecule by finite differences in VASP, 9 runs (105 atoms): 1,307 to 3,161 s each on 32 vCPUs (AMD EPYC, Intel Xeon).", "single points on a molecule, up to r²SCAN+rVV10, in VASP (105 atoms): 631 s on 32 vCPUs (Intel Xeon).", "single points on a molecule, up to PBE0, in VASP (105 atoms): 2,079 s on 32 vCPUs (AMD EPYC)."]}